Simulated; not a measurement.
{"formula": "CaCoZnGa2", "space_group": "P4/mmm", "property": "magnetic ground state among collinear orders", "method": {"name": "r²SCAN", "program": "dft", "known_error": "On metals of V to Ni other than oxides and halides in our tests, it told rightly whether a magnet has a net moment or is an antiferromagnet in 82 of 96, made strong magnets' net moments 14% too large on average, and gave moments to 13 of 22 that have no magnetic order. Its competing phases and elements may have used any of our builds. Put on one zero, their energies agreed within 0.13 meV per atom in nine of ten, but about one magnetic run in fifty ended in another state."}, "notes": ["The moments are spins alone, and a site's is that within a sphere whose radius is about 0.4 of its atom's shortest bond.", "The polarisation is averaged over about 0.1 eV.", "Moments that are too large can reverse the polarisation's sign, as they do in iron.", "r²SCAN puts the magnetic metals Cr, Fe and Co too low in energy beside many of their compounds, so one that has been made can seem unstable, most of all where that element is among its competing phases.", "In our tests r²SCAN made most magnetic metals' net moments too large, a few by over half. A weak moment can be several times too large, and even a large one may not be real."], "caution": "Some of these results are doubtful; see the notes after them.", "structure": {"cell": {"a": 4.515, "c": 4.615}, "sites": [["Ca", "1a", 0, 0, 0], ["Co", "1d", 0.5, 0.5, 0.5], ["Zn", "1c", 0.5, 0.5, 0], ["Ga", "2e", 0, 0.5, 0.5]], "relaxed_in": "r²SCAN", "starting_structure": "a calculated one from the Alexandria database"}, "values": {"magnetic_order": "ferromagnetic", "kind_of_order_is_decided_in_this_method": true, "net_moment_μB_per_formula_unit": 1.09, "magnetisation_T": 0.13, "site_moments_μB": {"Ca": 0.1, "Co": 0.88}, "spin_polarisation_at_fermi_level_percent": 74, "list_of_orders": [{"order": "parallel spins", "energy_meV_per_magnetic_atom": 0}, {"order": "spins opposed in none of the Co–Co pairs at 4.51 Å and half at 4.62 Å", "energy_meV_per_magnetic_atom": 30}, {"order": "spins opposed in none of the Co–Co pairs at 4.51 Å and all at 4.62 Å", "energy_meV_per_magnetic_atom": 62}, {"order": "spins opposed in half of the Co–Co pairs at 4.51 Å and none at 4.62 Å (0.6 μB on Co)", "energy_meV_per_magnetic_atom": 72}]}, "ground_state": {"method": "r²SCAN", "program": "dft", "energy_above_hull_meV_per_atom": 127}, "notes_on_the_results": {"notes": ["By their coarse meshes of k-points, the list's energies can be several meV off.", "This is the lowest state found from eight collinear starts. The list's distances and energies, per Co, are from rougher runs with fewer k-points, on the structure relaxed from parallel spins. With the two compared states relaxed and with the full k-points, the best other state lies 20 meV per Co higher. The best other state turns over less often than the simplest orders do, as with two layers up and two down, or unevenly, as with one spin in four. Against parallel spins, the lowest of the simplest lies at +66 meV per Co with the full k-points. The list leaves out further states, from +86 up."]}}